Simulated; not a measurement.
{"formula": "RbAlF4", "space_group": "P4/mbm", "property": "electronic permittivity and Born charges", "method": {"name": "HSE06 perturbation theory, with the ions held, on the structure from r²SCAN", "program": "dft", "known_error": "In our tests of HSE06 on 19 crystals without moments, the electronic permittivity was typically 2% from the measured one, and at worst 35% too low."}, "notes": ["The indices and the reflectance, at normal incidence, hold well below the gap and above the vibrations, and the polarisability is by Clausius and Mossotti's relation. A single permittivity is a mean over directions, and the single index and the reflectance follow from the mean electronic permittivity. The principal indices are listed lowest first, and the birefringence is their spread.", "Tensors have x along a and y in the plane of a and b, and a Born tensor is that of the atom at its site's listed position, with a row for each direction of the field. An element's sites are numbered in the structure's order.", "The structure's stability wasn't tested in HSE06.", "The remaining notes are on the crystal's structure and ground state.", "The gap of a halide in r²SCAN is typically 25 to 35% too narrow, by our tests."], "values": {"electronic_permittivity": 1.99, "refractive_index": 1.41, "principal_refractive_indices": [1.404, 1.416, 1.416], "birefringence": 0.012, "reflectance_below_the_gap": 0.029, "electronic_polarisability_Å3_per_formula_unit": 4.88, "electronic_permittivity_tensor": [[2.0, 0, 0], [0, 2.0, 0], [0, 0, 1.97]], "born_charges_e": [{"site": "Rb", "mean": 1.25, "tensor": [[1.26, 0.01, 0], [0.01, 1.26, 0], [0, 0, 1.22]]}, {"site": "Al", "mean": 2.94, "tensor": [[2.99, -0.07, 0], [0.07, 2.99, 0], [0, 0, 2.85]]}, {"site": "F1", "mean": -1.05, "tensor": [[-0.94, 0.01, 0], [-0.01, -0.94, 0], [0, 0, -1.26]]}, {"site": "F2", "mean": -1.05, "tensor": [[-1.18, 0.44, 0], [0.44, -1.18, 0], [0, 0, -0.78]]}]}, "structure": {"cell": {"a": 5.112, "c": 6.287}, "sites": [["Rb", "2c", 0, 0.5, 0.5], ["Al", "2a", 0, 0, 0], ["F", "4e", 0, 0, 0.2804], ["F", "4g", 0.2054, 0.7054, 0]], "relaxed_in": "r²SCAN", "starting_structure": "a measured one from the Crystallography Open Database"}, "ground_state": {"method": "r²SCAN", "program": "dft", "energy_above_hull_meV_per_atom": 0, "magnetic_order": "none"}, "run_times": {"this_property": ["HSE06 single point (12 atoms, 3×3×3 k-mesh): 7 s on 16 vCPUs (Intel Xeon).", "HSE06 DFPT permittivity and Born charges with their ground state (12 atoms, 3×3×3 k-mesh, further k-points of its own for the field's response): 16 s on 16 vCPUs (AMD EPYC).", "Together these used 6.1 vCPU-minutes."]}}